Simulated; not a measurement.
{"formula": "BaCa(CO3)2", "space_group": "P2_1/m", "property": "surface energy and band edges", "of": {"face": "(0 0 1)", "termination": "O, with C at 0.85 Å beneath it as cut"}, "method": {"name": "r²SCAN on a slab, with HSE06 for the band edges that are marked so", "program": "dft", "known_error": "In our tests on ten faces, ionisation energies were on average 0.4 eV off in HSE06 and 0.8 in r²SCAN, and up to 1.1 and 1.7 too low (MgO), and seven faces' affinities 0.3 and 0.4 eV off on average, and up to 0.9 and 1.2; the surface energy is untested."}, "notes": ["The band edges are the crystal's own, and leave out the face's states in the gap.", "The cut isn't flat, but goes round some atoms.", "The cut breaks 23.3 Ba–O (2.90 to 2.92 Å) bonds per nm², for the two new faces together.", "The slab is bare and stoichiometric. A learned potential (PET-OMat) chose its cut and starting positions, from which r²SCAN relaxed it, with its middle held. A reconstruction may have been missed.", "The remaining notes are on the crystal's structure and ground state.", "The gap in r²SCAN is typically 20 to 30% too narrow, by our tests."], "structure": {"cell": {"a": 6.541, "b": 5.249, "c": 8.094, "beta": 106.21}, "sites": [["Ba", "2e", 0.2102, 0.25, 0.3518], ["Ca", "2e", 0.3038, 0.25, 0.8767], ["C", "2e", 0.7478, 0.25, 0.399], ["C", "2e", 0.7531, 0.25, 0.8854], ["O", "2e", 0.64, 0.25, 0.5085], ["O", "2e", 0.9374, 0.25, 0.8638], ["O", "4f", 0.1923, 0.5382, 0.6538], ["O", "4f", 0.3475, 0.5394, 0.1064]], "relaxed_in": "r²SCAN", "starting_structure": "a measured one from the Crystallography Open Database", "slab": {"atoms": 60, "thickness_A": 23.3, "surface_cell": {"a": 5.25, "b": 6.54, "gamma": 90.0}}}, "values": {"surface_energy_J_per_m2": 0.57, "ionisation_energy_eV": 6.78, "electron_affinity_eV": 1.39, "ionisation_energy_hse06_eV": 7.71, "electron_affinity_hse06_eV": 0.99, "gap_at_face_eV": 4.45, "filled_surface_states_above_valence_top_eV": 0.95, "tensile_surface_stress_averaged_over_directions_N_per_m": -0.7, "outer_atoms_move_out_from_slab_middle_A": {"O": -0.48}}, "ground_state": {"method": "r²SCAN", "program": "dft", "energy_above_hull_meV_per_atom": 0, "magnetic_order": "none"}, "run_times": {"this_property": ["The learned potential PET-OMat, first guess at the structure, which DFT may not use (20 atoms): 13 s on 4 vCPUs (AMD EPYC).", "The learned potential PET-OMat, screening and relaxations of candidate slabs, 4 runs (at most 128 atoms): from 2.5 min (1 face) to 27 min (13 faces) on 16 vCPUs (AMD EPYC), summing to 37 min.", "r²SCAN relaxation in a fixed cell, 8 runs (cell with vacuum): from 23 s (40 atoms, 8 k-points, 6 steps) to 47 s (60 atoms, 12 k-points, 8 steps) on 16 vCPUs (AMD EPYC), summing to 4.4 min.", "r²SCAN single point, 8 runs (cell with vacuum): from 11 s (40 atoms, 12 k-points) to 31 s (60 atoms, 16 k-points) on 16 vCPUs (AMD EPYC), summing to 2.5 min.", "r²SCAN single point, 7 runs: from 16 s (20 atoms, 60 k-points) to 31 s (40 atoms, 6 k-points, cell with vacuum) on 4 vCPUs (AMD EPYC), summing to 2.8 min.", "r²SCAN single point with band energies, 4 runs (60 atoms, bands at 22 k-points, cell with vacuum): from 47 s to 59 s (both of those: 12 k-points) on 16 vCPUs (AMD EPYC), summing to 3.6 min.", "r²SCAN single point with band energies, 2 runs (20 atoms, 24 k-points, bands at 1 k-point): 10 s each on 4 vCPUs (AMD EPYC).", "HSE06 single point with band energies (20 atoms, 24 k-points, bands at 2 k-points): 29 s on 16 vCPUs (Intel Xeon).", "HSE06 single point, 4 runs (40 atoms, 6 k-points, cell with vacuum): 2.6 to 7.7 min each on 16 vCPUs (AMD EPYC), summing to 21 min.", "Together these used 19 vCPU-hours.", "These runs were for 4 cuts of its faces together."]}}